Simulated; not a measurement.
{"formula": "CrTa2O5N", "space_group": "C2/m", "property": "effective masses", "method": {"name": "r²SCAN+U without spin–orbit coupling or phonons, as the bare bands' conductivity masses, averaged over each edge's carriers at 300 K", "program": "The DFT code and BoltzTraP2 26.3.1"}, "notes": ["A carrier's mass is the harmonic mean over directions.", "The distance to the next band is the least at one k-point, among the states within 0.1 eV of the edge.", "The masses are averaged over magnetic domains.", "The moments are held in their order, which a real crystal may have lost at 300 K. Another order, even of nearly the same energy, can halve or double a heavy mass.", "These masses can depend strongly on the U, and with the same U two codes differed by a quarter in one of our tests. Real carriers in such a crystal may hop as small polarons, which are left out.", "The remaining notes are on the crystal's structure and ground state.", "In our tests on oxides, the gap in r²SCAN with a U missed measured ones by 0.5 eV on average, and was about as often too wide as too narrow.", "r²SCAN+U can choose the wrong magnetic order, or give one to a crystal that really has none."], "caution": "Some of these results are doubtful; see the notes after them.", "values": {"electron_mass_mₑ": 1.3, "electron_masses_by_direction_mₑ": {"along b": 0.79, "at 2° from c": 1.1, "at 2° from the normal to the bc plane": 5.2}, "electron_density_of_states_mass_mₑ": 1.7, "effective_density_of_conduction_states_at_300_K_per_cm3": 5.5e+19, "distance_to_the_next_conduction_band_of_its_spin_eV": 0.15, "hole_mass_mₑ": 8.0, "hole_masses_by_direction_mₑ": {"along b": 7.1, "at 21° from a": 7.9, "at 15° from [101]": 9.2}, "hole_density_of_states_mass_mₑ": 6.0, "effective_density_of_valence_states_at_300_K_per_cm3": 3.7e+20, "distance_to_the_next_valence_band_of_its_spin_eV": 0.24}, "structure": {"cell": {"a": 6.678, "b": 6.645, "c": 9.126, "beta": 90.36}, "sites": [["Cr", "2a", 0, 0, 0], ["Cr", "2d", 0, 0.5, 0.5], ["Ta", "4i", 0.0087, 0, 0.3264], ["Ta", "4i", 0.486, 0, 0.1687], ["O", "4g", 0, 0.3062, 0], ["O", "4i", 0.1965, 0, 0.4982], ["O", "4i", 0.1958, 0, 0.8303], ["O", "8j", 0.0037, 0.3045, 0.3341], ["N", "4i", 0.1985, 0, 0.1682]], "relaxed_in": "r²SCAN+U (U = 1 eV on Cr)", "starting_structure": "a calculated one from the Alexandria database"}, "ground_state": {"method": "r²SCAN+U", "program": "dft", "energy_above_hull_meV_per_atom": 53, "magnetic_order": "antiferromagnetic"}, "notes_on_the_results": {"notes": ["The magnetic cell is twice as large as the crystal's primitive cell. That folds the bands, so the next band can be the same one, brought from another wavevector.", "The remaining notes are on the crystal's structure and ground state.", "Another structure of this formula, one from the Materials Project in space group Pmn2_1, lies 11 meV per atom below the crystal."], "on_the_method": {"known_error": "We have no test on magnets or on bands as narrow as its holes', whose masses depend strongly on the functional and the U, and whose real carriers often hop as small polarons."}}, "run_times": {"this_property": ["r²SCAN+U single point with band energies, 6 runs (36 atoms, 120 k-points, spin-polarised): from 34 s (bands at 1 k-point) to 6.4 min (bands at 320 k-points) on 16 vCPUs (Intel Xeon), summing to 22 min.", "BoltzTraP2, band interpolation and Boltzmann transport (36 atoms, 16 bands, 603 irreducible k-points): 11 s on 4 vCPUs (AMD EPYC).", "Together these used 5.8 vCPU-hours."]}}